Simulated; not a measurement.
{"formula": "RbSnBr2Cl", "space_group": "I4/mcm", "property": "refractive index and optical absorption", "method": {"name": "r²SCAN with spin–orbit coupling, by independent particles, with the shift that would give HSE06's gap without the coupling, and without excitons, local fields or phonons", "program": "dft", "known_error": "In our tests it missed 15 measured gaps of compounds of Tl, Pb or Bi by 0.4 eV on average, mostly too low, and eight refractive indices were 4% too high."}, "notes": ["Each transition is smeared by 0.1 eV, which limits how well an onset is placed.", "If this is a halide perovskite, its gap with the coupling is far too narrow: in our tests by 0.5 eV with germanium, and in static cubic cells by 1.1 to 2.1 with tin and 1.5 with lead.", "The remaining notes are on the crystal's structure and ground state.", "The gap of a halide in r²SCAN+rVV10 is typically 25 to 35% too narrow, by our tests.", "With spin–orbit coupling a gap in r²SCAN+rVV10 is usually too narrow, so it needn't be nearer the real one than the gap without."], "caution": "Some of these results are doubtful; see the notes after them.", "structure": {"cell": {"a": 8, "c": 11.123}, "sites": [["Rb", "4b", 0, 0.5, 0.25], ["Sn", "4c", 0, 0, 0], ["Br", "8h", 0.1866, 0.6866, 0], ["Cl", "4a", 0, 0, 0.25]], "relaxed_in": "r²SCAN+rVV10", "starting_structure": "a calculated one, made by putting other elements into a structure from the Materials Project or the Crystallography Open Database and relaxing it with the learned potential PET-OMat"}, "values": {"refractive_index_at_long_wavelengths": 2.25, "electronic_permittivity": 5.05, "refractive_index_at_589_nm": 2.51, "refractive_index_at_589_nm_by_polarisation": {"across c": 2.56, "along c": 2.4}, "birefringence_at_long_wavelengths": 0.085, "birefringence_at_589_nm": 0.168, "abbe_number": null, "onset_of_direct_absorption_at_1_per_μm_eV": 1.23, "onset_above_band_gap_eV": 0.14, "onset_of_direct_absorption_at_10_per_μm_eV": 2.21, "direct_absorption_at_589_nm_per_μm": 5.8, "efficiency_of_an_ideal_solar_cell_0.5_μm_thick_by_direct_absorption_percent": 27.6}, "ground_state": {"method": "r²SCAN+rVV10", "program": "dft", "energy_above_hull_meV_per_atom": 57, "magnetic_order": "none"}, "notes_on_the_results": {"notes": ["Every transition is moved up by 0.29 eV, which without the coupling would make the least direct gap 1.43 eV, as in HSE06. The coupling narrows r²SCAN's least direct gap by 0.34 eV, to 0.80 eV, which the shift makes 1.09 eV. It narrows r²SCAN's band gap by 0.34 eV, and the same change turns the 1.43 eV in HSE06 into 1.09 eV.", "The polarisations' onsets lie close together: their spread, from where one reaches 1 per μm to where all do, is 0.01 eV.", "Up to 8 eV, the mean ε₂, smoothed by 0.1 eV, has peaks of 3.9 at 3.3 eV and 3.7 at 5.5 eV.", "Light of 589 nm lies above the direct gap, so the index there is the real part of a complex one, which we haven't tested and which can change fast with the wavelength. The mean index rises by 0.0043 from 656 to 486 nm, for an Abbe number of 353.6, which doesn't count, since the crystal absorbs at or near those wavelengths.", "Sunlight (AM1.5G) offers 44.4 mA/cm² above the band gap of 1.09 eV, of which a film 500 nm thick on a mirror, with no reflection at its front, absorbs 37.6. With only the radiative loss of a perfect absorber with that gap, a film's efficiency would be 27.6%.", "Without the coupling, by the same functional and shift, absorption would reach 1 per μm at 1.47 eV, which is 0.04 eV above its band gap of 1.43 eV; at 589 nm the absorption would be 7.3 per μm and the index 2.51; a film's efficiency would be 31.3%."]}, "run_times": {"this_property": ["r²SCAN single point, 2 runs (10 atoms): 11 s (5×5×5 k-mesh) and 13 s (3×3×3 k-mesh) on 4 vCPUs (Intel Xeon).", "r²SCAN single point with band energies, 2 runs (10 atoms, 3×3×3 k-mesh): 8 s (bands at 9 k-points) and 13 s (bands at 29 k-points) on 4 vCPUs (Intel Xeon).", "HSE06 single point with band energies (10 atoms, 75 k-points, bands at 4 k-points): 13 s on 16 vCPUs (AMD EPYC).", "r²SCAN+SOC single point with band energies (10 atoms, 3×3×3 k-mesh, with a search for the band edges over many further k-points): 7 s on 16 vCPUs (Intel Xeon).", "r²SCAN+SOC single point with independent-particle optics (10 atoms, 5×5×5 k-mesh, 15×15×15 k-mesh for the optics, 210 bands): 5.5 min on 16 vCPUs (Intel Xeon).", "r²SCAN single point with independent-particle optics (10 atoms, 5×5×5 k-mesh, 15×15×15 k-mesh for the optics, 105 bands): 39 s on 16 vCPUs (Intel Xeon).", "r²SCAN single point with independent-particle optics (10 atoms, 75 k-points, 105 bands, k·p interpolation between the k-points): 41 s on 4 vCPUs (Intel Xeon).", "Together these used 1.8 vCPU-hours."]}}